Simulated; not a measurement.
{"material": "amorphous SiO₂/largely crystalline HfO₂ with an oxide layer of 50% Ce and 50% Mg", "family": "dipole layers between amorphous silica and largely crystalline hafnia", "design": {"dopant": "Ce", "codopant": "Mg", "share": 50}, "added_cations_1e14_per_cm2": {"Ce": 3.63, "Mg": 3.63}, "method": "Learned potentials made this structure. NEP89 quenched the two films, and PET-MAD relaxed them, and then, with every mass set to 25 u, melted the middle of the stack at 5000 K, held it at 3200 K for 4.5 ps, cooled it to 1400 K in 9 ps and then to 100 K, and relaxed it. r²SCAN at 500 eV (PAW, Γ point, dipole correction) then relaxed it for up to 12 steps, towards 0.12 eV/Å. Atoms tagged 0 stayed where the potentials put them, and those tagged 2 moved as one body. The undoped stacks' and crystalline oxides' values were calculated beforehand in the DFT code, with the same PAW files. A threshold shift is the vacuum step of a blank, which is the same stack with a layer of HfO₂, less this stack's.", "check_against_measurements": "This method missed its check: for six elements, differences between mean shifts were 0.32 V off, where 0.25 was allowed and predicting no change gives 0.44. That supports a large change's direction, and not its size. The other quantities are unchecked. No measured shift was compared for Ce.", "limits": "There is no silicon channel, gate metal or fixed charge, and the layer was put at the interface by hand. The potentials have no explicit long-range electrostatics. PET-MAD's energies favour large dipoles more than r²SCAN's do, so it probably exaggerates differences between layers. The slab's free faces can set its gap. The melt's height is fixed by an assumed volume for each oxide, which the added thickness mostly repeats.", "note": "This is one small glass. Its step scatters from glass to glass by 0.6 to 1.2 V, depending on the layer, so only the mean of many is a prediction. A state's shares are as the DFT code divides it among the atoms, and another division would give other shares.", "zero_of_the_shifts": "The blank only adds HfO₂ to HfO₂, which should shift nothing, yet its vacuum step lies 0.26 ± 0.05 V from that of the stack with no layer, for an unknown cause. So the zero of these shifts is unsure by about that much, and those from the blank were mostly more negative than the measured ones.", "threshold_shift_of_all_cells_V": {"mean": -0.422, "standard_error": 0.064, "cells": 125, "mean_from_the_stack_with_no_layer": -0.147}, "r2SCAN": {"vacuum_step_hafnia_less_silica_eV": -2.28, "slab_gap_eV": 0.805, "highest_filled_state_shares": {"O": 0.95, "Si": 0.04, "Hf": 0.0, "Ce": 0.0, "Mg": 0.02}, "lowest_empty_state_shares": {"O": 0.03, "Si": 0.0, "Hf": 0.0, "Ce": 0.96, "Mg": 0.0}, "threshold_shift_V": 1.483, "largest_force_left_eV_per_angstrom": 0.11, "dopants": {"Ce": {"effective_coordination_number": 4.4, "oxygen_bond_angstrom": 2.171, "share_of_its_oxygens_on_Si": 0.53, "share_of_its_oxygens_on_Hf": 0.53}, "Mg": {"effective_coordination_number": 3.96, "oxygen_bond_angstrom": 2.002, "share_of_its_oxygens_on_Si": 0.62, "share_of_its_oxygens_on_Hf": 0.5}}, "Si_O_Si_bridges": 38, "oxygens_on_one_Si": 20, "O_O_bonds": 0}, "structure_from_the_learned_potentials": {"cell_angstrom": [10.5, 10.5, 29.0], "elements": "O Si O O Si O O O Si O O O Si Si O O Si O O Si Si Si O O O O O O O Si Si O O Si O Si Si O Si O O O O O O O Si O O Si O Si O Si O Si O O O Si O O O Si O O Si Si O O O O O O Hf O O Hf O Hf O Hf O O Hf O O O O O O Hf O O Hf Hf O O Hf O Hf O O O O O O Hf Hf Hf O Hf O Hf Hf O Hf O O O O Hf O O O Hf Hf O O Hf O O O Hf O O Hf O O O Hf O O O O O Ce O Mg O O O Mg Mg O O Ce Ce Ce Mg O O O O", "tags": "11101001111001111000000001101101110011010000100011111010011010010000101122212222121121212211212111112211211111222112112211221221122212111222122111111111111111111111", "positions_angstrom": [[1.192, 7.475, 10.257], [0.53, 8.548, 11.286], [5.907, 6.049, 9.344], [5.727, 4.44, 7.45], [3.64, 4.826, 13.654], [9.86, 3.636, 6.05], [4.069, 10.345, 7.788], [7.404, 7.858, 10.449], [1.409, 9.474, 16.091], [7.017, 3.965, 9.948], [5.603, 7.395, 12.281], [3.89, 1.062, 5.446], [5.192, 7.603, 6.234], [5.92, 0.975, 11.155], [8.561, 0.101, 17.788], [3.18, 5.93, 9.362], [1.535, 6.076, 9.495], [2.062, 2.992, 5.798], [9.553, 6.292, 6.208], [6.739, 4.906, 8.607], [4.602, 10.347, 6.243], [10.162, 10.208, 6.676], [0.714, 2.523, 7.986], [4.682, 3.587, 5.362], [3.867, 2.398, 7.704], [0.293, 7.941, 12.727], [1.611, 9.793, 11.354], [0.279, 1.008, 5.878], [8.909, 2.286, 9.28], [8.521, 8.622, 9.541], [3.622, 2.554, 6.085], [1.056, 4.781, 10.263], [5.187, 1.414, 12.524], [5.929, 8.324, 11.014], [6.201, 0.14, 6.411], [4.479, 6.776, 9.078], [9.492, 3.278, 13.221], [0.581, 1.521, 10.413], [4.22, 1.172, 8.73], [3.066, 0.988, 9.853], [7.399, 4.626, 5.474], [4.439, 8.884, 5.536], [8.222, 4.952, 7.921], [5.248, 6.187, 5.439], [5.544, 1.386, 9.618], [1.017, 6.368, 7.915], [5.783, 4.693, 5.857], [9.318, 7.638, 8.543], [0.494, 3.815, 13.462], [5.108, 9.146, 16.412], [5.139, 5.054, 14.287], [1.934, 0.823, 11.013], [1.941, 10.028, 17.62], [8.778, 4.847, 6.374], [6.084, 9.893, 11.301], [7.301, 9.563, 6.913], [8.658, 9.953, 6.135], [6.923, 0.154, 20.05], [3.153, 3.426, 14.454], [10.303, 7.266, 7.299], [7.361, 1.731, 11.358], [10.142, 0.188, 8.23], [4.367, 7.405, 7.604], [8.134, 2.918, 10.534], [7.586, 9.566, 8.516], [0.325, 8.695, 6.645], [10.347, 1.604, 8.997], [0.586, 2.57, 6.37], [8.984, 3.7, 11.665], [6.732, 8.081, 6.511], [9.642, 9.173, 10.575], [4.69, 8.112, 9.993], [8.737, 9.467, 21.624], [5.237, 6.744, 21.823], [1.738, 8.218, 23.209], [1.024, 7.896, 16.066], [3.479, 1.822, 23.633], [10.484, 0.382, 22.103], [5.23, 4.215, 21.626], [10.484, 5.631, 22.11], [9.226, 7.965, 18.443], [5.239, 8.218, 23.213], [8.254, 3.879, 14.156], [4.77, 3.023, 18.006], [6.985, 0.38, 22.11], [3.385, 5.107, 19.705], [6.983, 1.82, 23.638], [7.079, 5.587, 19.968], [10.487, 9.513, 23.576], [1.735, 6.744, 21.821], [3.503, 0.132, 19.91], [8.665, 4.156, 19.538], [1.734, 1.494, 21.817], [0.334, 2.707, 16.225], [8.731, 2.967, 23.214], [1.972, 9.112, 19.486], [8.686, 5.296, 17.847], [6.914, 8.186, 19.474], [8.563, 9.257, 16.225], [5.009, 9.992, 15.069], [1.732, 2.966, 23.21], [6.99, 9.514, 23.586], [9.235, 1.698, 13.432], [8.614, 7.182, 16.211], [3.487, 7.074, 23.633], [1.09, 4.918, 17.694], [3.038, 1.654, 16.239], [5.467, 4.288, 19.422], [3.675, 1.392, 18.017], [7.307, 6.834, 18.033], [10.484, 1.819, 23.634], [3.485, 5.631, 22.108], [8.736, 6.744, 21.822], [3.427, 6.485, 17.886], [1.463, 4.096, 19.479], [8.734, 1.497, 21.821], [1.509, 4.249, 15.552], [10.436, 5.364, 20.053], [3.489, 9.516, 23.584], [10.488, 7.072, 23.637], [1.544, 7.38, 18.555], [8.596, 9.563, 19.516], [5.242, 9.465, 21.628], [5.235, 1.493, 21.824], [2.282, 9.906, 14.841], [8.738, 8.218, 23.211], [6.984, 5.629, 22.111], [2.08, 2.288, 18.829], [3.785, 8.053, 19.482], [3.484, 0.38, 22.107], [6.975, 4.262, 23.587], [1.741, 9.465, 21.623], [2.427, 5.768, 14.175], [5.231, 2.968, 23.212], [7.034, 3.081, 19.423], [0.072, 10.245, 19.828], [5.309, 9.397, 19.578], [8.726, 4.217, 21.629], [6.989, 7.07, 23.638], [1.732, 4.215, 21.627], [10.439, 6.575, 17.369], [10.477, 4.262, 23.584], [3.48, 4.265, 23.584], [5.486, 5.842, 17.999], [5.651, 2.247, 15.161], [7.885, 6.422, 13.402], [0.13, 1.373, 17.699], [0.072, 5.672, 15.455], [1.806, 3.803, 11.766], [10.425, 10.169, 16.058], [10.163, 2.858, 19.273], [7.807, 10.127, 14.741], [4.65, 3.737, 15.966], [8.694, 5.625, 14.956], [4.946, 10.225, 17.715], [4.035, 7.956, 16.677], [3.6, 1.051, 14.198], [6.5, 5.514, 12.512], [7.188, 1.518, 14.072], [1.047, 7.082, 14.193], [3.688, 4.608, 12.088], [3.239, 4.992, 16.596], [2.329, 1.728, 12.286], [6.583, 8.498, 16.812]]}, "structure_after_r2SCAN": {"cell_angstrom": [10.5, 10.5, 29.0], "elements": "O Si O O Si O O O Si O O O Si Si O O Si O O Si Si Si O O O O O O O Si Si O O Si O Si Si O Si O O O O O O O Si O O Si O Si O Si O Si O O O Si O O O Si O O Si Si O O O O O O Hf O O Hf O Hf O Hf O O Hf O O O O O O Hf O O Hf Hf O O Hf O Hf O O O O O O Hf Hf Hf O Hf O Hf Hf O Hf O O O O Hf O O O Hf Hf O O Hf O O O Hf O O Hf O O O Hf O O O O O Ce O Mg O O O Mg Mg O O Ce Ce Ce Mg O O O O", "tags": "11101001111001111000000001101101110011010000100011111010011010010000101122212222121121212211212111112211211111222112112211221221122212111222122111111111111111111111", "positions_angstrom": [[1.167, 7.514, 10.253], [0.507, 8.609, 11.257], [5.9, 6.032, 9.374], [5.727, 4.44, 7.45], [3.782, 4.979, 13.455], [9.86, 3.636, 6.05], [4.069, 10.345, 7.788], [7.368, 7.9, 10.426], [1.432, 9.696, 15.909], [7.03, 3.972, 9.95], [5.579, 7.438, 12.254], [3.89, 1.062, 5.446], [5.192, 7.603, 6.234], [5.965, 1.03, 11.118], [8.568, 0.36, 17.551], [3.168, 5.96, 9.372], [1.526, 6.114, 9.492], [2.062, 2.992, 5.798], [9.553, 6.292, 6.208], [6.739, 4.906, 8.607], [4.602, 10.347, 6.243], [10.162, 10.208, 6.676], [0.714, 2.523, 7.986], [4.682, 3.587, 5.362], [3.867, 2.398, 7.704], [0.258, 8.051, 12.715], [1.613, 9.834, 11.331], [0.279, 1.008, 5.878], [8.904, 2.3, 9.208], [8.514, 8.629, 9.525], [3.622, 2.554, 6.085], [1.055, 4.815, 10.256], [5.247, 1.606, 12.444], [5.902, 8.384, 11.0], [6.201, 0.14, 6.411], [4.479, 6.776, 9.078], [9.581, 3.398, 13.138], [0.546, 1.534, 10.424], [4.22, 1.172, 8.73], [3.053, 1.001, 9.833], [7.399, 4.626, 5.474], [4.439, 8.884, 5.536], [8.222, 4.952, 7.921], [5.248, 6.187, 5.439], [5.558, 1.409, 9.592], [1.017, 6.368, 7.915], [5.783, 4.693, 5.857], [9.318, 7.638, 8.543], [0.587, 3.939, 13.359], [5.094, 9.329, 16.19], [5.273, 5.176, 14.114], [1.921, 0.861, 10.982], [1.946, 10.269, 17.426], [8.778, 4.847, 6.374], [6.043, 9.95, 11.325], [7.301, 9.563, 6.913], [8.658, 9.953, 6.135], [6.91, 0.404, 19.816], [3.239, 3.607, 14.262], [10.303, 7.266, 7.299], [7.438, 1.733, 11.306], [10.142, 0.188, 8.23], [4.367, 7.405, 7.604], [8.182, 2.932, 10.48], [7.586, 9.566, 8.516], [0.325, 8.695, 6.645], [10.347, 1.604, 8.997], [0.586, 2.57, 6.37], [9.057, 3.725, 11.575], [6.732, 8.081, 6.511], [9.62, 9.217, 10.554], [4.687, 8.135, 9.966], [8.728, 9.729, 21.39], [5.229, 7.006, 21.59], [1.73, 8.48, 22.975], [1.105, 8.109, 15.936], [3.471, 2.084, 23.399], [10.476, 0.644, 21.869], [5.222, 4.477, 21.393], [10.476, 5.893, 21.876], [9.182, 8.25, 18.137], [5.231, 8.479, 22.98], [8.37, 4.08, 14.047], [4.734, 3.261, 17.818], [6.977, 0.642, 21.876], [3.383, 5.371, 19.502], [6.975, 2.082, 23.404], [7.075, 5.85, 19.741], [10.479, 9.775, 23.342], [1.727, 7.006, 21.588], [3.521, 0.399, 19.686], [8.658, 4.413, 19.31], [1.725, 1.756, 21.583], [0.293, 3.042, 16.112], [8.723, 3.229, 22.98], [1.976, 9.36, 19.28], [8.718, 5.57, 17.64], [6.899, 8.438, 19.212], [8.588, 9.459, 16.005], [4.994, 10.154, 14.838], [1.723, 3.228, 22.977], [6.982, 9.776, 23.353], [9.315, 1.832, 13.42], [8.663, 7.397, 15.906], [3.478, 7.336, 23.399], [1.255, 5.253, 17.517], [2.85, 1.905, 16.078], [5.457, 4.547, 19.192], [3.646, 1.63, 17.789], [7.286, 7.067, 17.779], [10.475, 2.081, 23.4], [3.477, 5.893, 21.874], [8.728, 7.006, 21.588], [3.346, 6.685, 17.671], [1.454, 4.328, 19.273], [8.726, 1.759, 21.587], [1.594, 4.436, 15.341], [10.428, 5.627, 19.821], [3.481, 9.778, 23.351], [10.48, 7.333, 23.404], [1.482, 7.654, 18.414], [8.576, 9.823, 19.266], [5.234, 9.726, 21.394], [5.227, 1.755, 21.59], [2.294, 10.071, 14.641], [8.73, 8.48, 22.977], [6.976, 5.891, 21.878], [2.077, 2.521, 18.654], [3.774, 8.303, 19.26], [3.476, 0.642, 21.873], [6.966, 4.524, 23.354], [1.733, 9.727, 21.39], [2.55, 5.934, 13.896], [5.223, 3.23, 22.979], [7.029, 3.35, 19.168], [0.048, 10.52, 19.595], [5.297, 9.637, 19.343], [8.717, 4.478, 21.396], [6.98, 7.332, 23.405], [1.723, 4.477, 21.394], [10.443, 6.805, 17.168], [10.468, 4.524, 23.35], [3.472, 4.527, 23.351], [5.47, 6.066, 17.766], [5.64, 2.372, 15.128], [8.072, 6.495, 12.909], [0.136, 1.608, 17.482], [0.207, 5.905, 15.26], [1.934, 3.881, 11.684], [10.443, 10.373, 15.86], [10.165, 3.132, 19.035], [7.771, 10.346, 14.583], [4.78, 4.011, 15.796], [8.889, 5.956, 14.543], [4.926, 10.439, 17.469], [4.005, 8.162, 16.482], [3.618, 1.249, 14.065], [6.567, 5.586, 12.243], [7.222, 1.772, 13.978], [1.281, 7.332, 14.081], [3.866, 4.67, 11.904], [3.32, 5.223, 16.336], [2.358, 1.815, 12.209], [6.573, 8.674, 16.566]]}, "run_times": ["melt and quench of 2 cells with the learned potential PET-MAD, 64 runs (164 atoms): 2,116 to 5,305 s each on 4 vCPUs (AMD EPYC, Intel Xeon).", "r²SCAN relaxation, 128 runs (164 atoms): 418 to 20,547 s each on 16 vCPUs (AMD EPYC, Intel Xeon).", "HSE06 single point, 4 runs (164 atoms): 503 to 865 s each on 16 vCPUs (AMD EPYC, Intel Xeon)."]}